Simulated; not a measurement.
{"material": "Im-3m Cs(110) on Pnma NiGe(101)", "family": "joints between two conductors", "design": {"substrate": "NiGe", "film": "Cs", "fit": 1}, "method": "One abrupt interface between two stoichiometric slabs in vacuum, at 0 K, with the film strained to the substrate. Indices are on the axes of each space group's standard setting. Each crystal was relaxed beforehand in r²SCAN+rVV10 in VASP. The learned potential PET-MAD ranked its faces and endings, and with D3 chose the arrangement, and but for magnetic metals and some other magnets set the film's thinning and inner displacements and each slab's far face, which DFT holds as they are. r²SCAN+rVV10 in our DFT code (PAW, 480 eV, dipole correction) relaxed up to 6 Å on each side of the interface, and the same atoms of each slab alone, for up to three pairs of endings. The values are those of the pair with the highest work of separation less the cost of its two cuts, which is the potential's less what the bare slabs gain in DFT.", "check_against_measurements": {"summary": "The works were compared with published values for 30 pairs. The 6 pairs of solid elements, whose values rest on estimated surface energies, were 0.27 J/m² off (root mean square), but the 24 of a metal on a carbide, nitride or boride, mostly measured as liquid drops and then raised by 28% (the median by which the solid metals' calculated surface energies exceed their liquids' measured surface tensions), were 1.3 J/m² too high on average, and their differences hardly beat predicting none (1.15 against 1.26 J/m²). The work functions of 41 faces, nearly all of elements, were 0.31 eV off, and 0.11 eV too low on average. Works between other compounds, and the distance, are unchecked. About a fifth of the library was added after this comparison: most of its magnets, ordered alloys and semimetals, every crystal of over 24 atoms, and those with Pr, Nd or a noble gas.", "properties": {"work of separation": {"bar": "missed, with an error in a change of 1.18 J/m², against a bar of 0.45 and 1.44 for predicting no change", "least_change_taken_as_resolved": "1.45 J/m²"}, "contact potential": {"bar": "missed, with an error in a change of 0.41 eV, against a bar of 0.30 and 0.82 for predicting no change", "least_change_taken_as_resolved": "0.45 eV"}}}, "warnings": ["Nothing tests how far the two crystals would react in time, or whether this interface could be grown. Other faces, endings or oxygen contents can give very different values."], "caution": "Some of these results are doubtful; see the notes after them.", "substrate": {"formula": "NiGe", "space_group": "Pnma", "lattice_lengths_A": [5.315, 3.426, 5.777], "face": "(101)", "cells_in_the_ending": 1, "outer_planes_before_relaxing": "Ge, Ni₂Ge at 0.8 Å, Ni₂Ge at 2.3 Å", "on_the_relaxed_bare_face": "each element's outermost atom lies at a depth of 0.0 Å for Ge and 0.8 Å for Ni", "bare_work_function_eV": 5.0}, "film": {"formula": "Cs", "space_group": "Im-3m", "lattice_lengths_A": [6.161, 6.161, 6.161], "face": "(110)", "cells_in_the_ending": 1, "outer_planes_before_relaxing": "Cs, Cs at 4.4 Å", "note": "The lattice lengths are the unstrained crystal's, and the bare levels the strained film's.", "bare_work_function_eV": 2.15}, "fit": "3 cells of Cs(110) on 3 of NiGe(101), with [1-10] along [1-1-1], in 80.7 Å² and 81 atoms; the film is strained by +2.2% and −1.9% in the plane and +0.5% along its normal", "values": {"work_of_separation_J_per_m2": 1.04, "shortest_distance_across_A": 3.37, "contact_potential_eV": -2.85}, "standard_errors": {}, "definitions": {"work_of_separation_J_per_m2": "The energy to part the interface into two relaxed slabs, with the film still strained.", "shortest_distance_across_A": "The shortest distance between an atom of the substrate and one of the film.", "contact_potential_eV": "The film's work function less the substrate's, on the bare faces that join."}, "search": ["the learned potential PET-MAD, with D3's dispersion, relaxed 32 placings of 2 pairs of endings, and has a work of separation of 1.04 J/m² for this one", "NiGe ends, before relaxing and in one cell of its face, in Ge, Ni₂Ge at 0.8 Å, Ni₂Ge at 2.3 Å"], "other_endings": ["in the same DFT with NiGe ending in Ni₂Ge, Ge at 0.8 Å, Ge at 1.6 Å, Ni₂Ge at 2.4 Å, which ranks 0.22 J/m² behind: contact potential −2.58 eV and work of separation 0.95 J/m², with a bare work function of 4.73 eV for NiGe and Cs–Ni nearest across (its joined cell's furthest atom, of Cs, moved 1.24 Å; less sure, for a rearranged joined cell)"], "bonding": "shortest distance across 3.37 Å (Cs–Ge, the film's atom first); contacts within 1.17 times their covalent radii and 0.7 Å of both atoms' shortest: Cs–Ge 9.9 per nm² at 3.37–3.86 Å, Cs–Ni 7.4 per nm² at 3.42–3.87 Å", "structure": {"cell_A": [[3.426, 7.85, 0.0], [-10.277, 0.0, 0.0], [0.0, 0.0, 35.84]], "symbols": "Ge Ge Ni Ni Ni Ni Ge Ge Ge Ge Ni Ni Ni Ni Ge Ge Ge Ge Ni Ni Ni Ni Ge Ge Ge Ge Ni Ni Ni Ni Ge Ge Ge Ge Ni Ni Ni Ni Ge Ge Ge Ge Ni Ni Ni Ni Ge Ge Ge Ge Ni Ni Ni Ni Ge Ge Ge Ge Ni Ni Ni Ni Ge Ge Ge Ge Ni Ni Ni Ni Ge Ge Cs Cs Cs Cs Cs Cs Cs Cs Cs", "substrate_atoms": 72, "positions_from_the_learned_potential_A": [[-6.0, 4.12, 6.67], [-5.99, 0.81, 7.26], [-4.28, 2.49, 7.41], [-6.0, 6.34, 7.58], [-4.28, 0.15, 8.87], [-6.0, 4.0, 9.01], [-4.28, 5.66, 9.01], [-4.28, 2.46, 9.71], [-5.99, 0.37, 10.52], [-5.99, 5.03, 11.21], [-4.28, 6.68, 11.29], [-6.0, 2.71, 11.35], [-4.28, 4.46, 12.84], [-6.01, 0.49, 12.88], [-4.29, 2.14, 12.95], [-4.27, 6.8, 13.67], [-6.0, 4.67, 14.49], [-5.97, 1.54, 15.21], [-4.24, 3.19, 15.18], [-6.0, 6.96, 15.33], [-4.16, 1.03, 16.59], [-6.02, 4.67, 16.77], [-4.16, 6.29, 16.93], [-4.04, 3.43, 17.53], [-2.57, 4.12, 6.67], [-2.57, 0.81, 7.26], [-0.85, 2.49, 7.41], [-2.57, 6.34, 7.58], [-0.86, 0.15, 8.87], [-2.57, 4.0, 9.01], [-0.86, 5.66, 9.01], [-0.86, 2.46, 9.71], [-2.57, 0.37, 10.52], [-2.57, 5.03, 11.21], [-0.85, 6.68, 11.29], [-2.57, 2.71, 11.35], [-0.86, 4.43, 12.78], [-2.57, 0.46, 12.83], [-0.84, 2.11, 12.92], [-0.88, 6.79, 13.6], [-2.54, 4.73, 14.45], [-2.57, 1.5, 15.02], [-0.85, 3.12, 15.11], [-2.51, 7.04, 15.3], [-0.98, 0.7, 16.5], [-2.2, 4.77, 16.72], [-0.78, 6.63, 17.07], [-0.87, 2.87, 17.45], [0.85, 4.12, 6.67], [-9.42, 0.81, 7.26], [-7.71, 2.49, 7.41], [0.86, 6.34, 7.58], [-7.71, 0.15, 8.87], [0.86, 4.0, 9.01], [-7.71, 5.66, 9.01], [-7.71, 2.46, 9.71], [-9.42, 0.37, 10.52], [0.86, 5.03, 11.21], [2.57, 6.68, 11.29], [0.86, 2.71, 11.35], [-7.7, 4.44, 12.82], [-9.4, 0.46, 12.87], [-7.72, 2.13, 12.98], [2.58, 6.79, 13.64], [0.84, 4.7, 14.41], [-9.45, 1.44, 15.21], [-7.76, 3.15, 15.21], [0.8, 7.0, 15.22], [-7.69, 0.81, 16.57], [0.56, 4.68, 16.7], [2.41, 6.19, 16.82], [-7.91, 3.16, 17.55], [-5.2, 3.03, 29.17], [-8.06, 4.34, 24.8], [-5.7, 1.3, 19.65], [-9.77, 0.41, 29.17], [-2.35, 1.72, 24.8], [-6.32, 7.78, 19.45], [-0.64, 5.65, 29.17], [-3.49, 6.96, 24.8], [-1.06, 4.82, 20.22]], "relaxed_positions_A": [[-6.0, 4.12, 6.67], [-5.99, 0.81, 7.26], [-4.28, 2.49, 7.41], [-6.0, 6.34, 7.58], [-4.28, 0.15, 8.87], [-6.0, 4.0, 9.01], [-4.28, 5.66, 9.01], [-4.28, 2.46, 9.71], [-5.99, 0.37, 10.52], [-5.99, 5.03, 11.21], [-4.28, 6.68, 11.29], [-6.0, 2.71, 11.35], [-4.29, 4.42, 12.81], [-6.01, 0.45, 12.84], [-4.29, 2.09, 12.94], [-4.28, 6.75, 13.66], [-6.0, 4.65, 14.47], [-5.97, 1.5, 15.21], [-4.25, 3.14, 15.14], [-6.0, 6.93, 15.31], [-4.15, 0.99, 16.6], [-6.0, 4.64, 16.75], [-4.19, 6.28, 16.95], [-4.06, 3.34, 17.49], [-2.57, 4.12, 6.67], [-2.57, 0.81, 7.26], [-0.85, 2.49, 7.41], [-2.57, 6.34, 7.58], [-0.86, 0.15, 8.87], [-2.57, 4.0, 9.01], [-0.86, 5.66, 9.01], [-0.86, 2.46, 9.71], [-2.57, 0.37, 10.52], [-2.57, 5.03, 11.21], [-0.85, 6.68, 11.29], [-2.57, 2.71, 11.35], [-0.87, 4.4, 12.78], [-2.57, 0.42, 12.81], [-0.85, 2.08, 12.92], [-0.88, 6.75, 13.6], [-2.55, 4.7, 14.44], [-2.57, 1.48, 15.02], [-0.84, 3.1, 15.09], [-2.52, 7.01, 15.29], [-0.97, 0.7, 16.49], [-2.26, 4.75, 16.71], [-0.78, 6.58, 17.05], [-0.89, 2.87, 17.42], [0.85, 4.12, 6.67], [-9.42, 0.81, 7.26], [-7.71, 2.49, 7.41], [0.86, 6.34, 7.58], [-7.71, 0.15, 8.87], [0.86, 4.0, 9.01], [-7.71, 5.66, 9.01], [-7.71, 2.46, 9.71], [-9.42, 0.37, 10.52], [0.86, 5.03, 11.21], [2.57, 6.68, 11.29], [0.86, 2.71, 11.35], [-7.69, 4.4, 12.8], [-9.41, 0.43, 12.83], [-7.72, 2.09, 12.97], [2.58, 6.74, 13.63], [0.85, 4.68, 14.41], [-9.44, 1.42, 15.19], [-7.75, 3.1, 15.18], [0.81, 6.98, 15.21], [-7.7, 0.81, 16.59], [0.59, 4.66, 16.69], [2.45, 6.16, 16.8], [-7.89, 3.17, 17.53], [-5.35, 2.72, 28.78], [-8.2, 4.03, 24.41], [-5.76, 1.16, 19.61], [-9.91, 0.1, 28.78], [-2.49, 1.41, 24.41], [-6.4, 7.81, 19.53], [-0.78, 5.34, 28.78], [-3.64, 6.65, 24.41], [-1.07, 4.79, 20.19]], "largest_force_eV_per_A": 0.055}, "notes_on_the_results": {"warnings": ["The joined cell has rearranged, moving an atom of Cs in Cs by 1.7 Å, and another search could end elsewhere."]}, "run_times": ["structure search with the learned potential PET-MAD and D3 (81 atoms): 118 s on 16 vCPUs (AMD EPYC).", "r²SCAN+rVV10 relaxation of a slab in our DFT code, 3 runs (9 to 81 atoms): 35 to 981 s each on 16 vCPUs (Intel Xeon).", "r²SCAN+rVV10 single point of a slab in our DFT code, 3 runs (9 to 81 atoms): 38 to 1,392 s each on 16 vCPUs (Intel Xeon).", "r²SCAN+rVV10 relaxation of a slab in our DFT code, 2 runs (72 atoms): 104 to 136 s each on 16 vCPUs (AMD EPYC, Intel Xeon).", "r²SCAN+rVV10 single point of a slab in our DFT code, 2 runs (72 atoms): 93 s each on 16 vCPUs (AMD EPYC, Intel Xeon)."]}